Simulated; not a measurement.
{"formula": "NaLi2TlF6", "space_group": "R3", "property": "band gap", "method": {"name": "HSE06, without phonons or spin–orbit coupling, but for the values that name the coupling", "program": "dft"}, "notes": ["HSE06's band edges were sought on its k-mesh, at points where the ground state's bands lie at or near their edges, and where its own levels pointed to a narrower gap. So a place that symmetry doesn't fix is usually taken from those bands, and is only rough.", "The change that spin–orbit coupling makes to the gap is from HSE06 made self-consistent with it.", "Coordinates of k are in the reciprocal axes of the conventional cell."], "structure": {"cell": {"a": 5.356, "c": 14.129}, "sites": [["Na", "3a", 0, 0, 0], ["Li", "3a", 0, 0, 0.2195], ["Li", "3a", 0, 0, 0.7149], ["Tl", "3a", 0, 0, 0.5049], ["F", "9b", 0.0436, 0.3407, 0.7824], ["F", "9b", 0.0661, 0.7196, 0.2803]], "relaxed_in": "r²SCAN", "starting_structure": "a calculated one from the Alexandria database"}, "values": {"band_gap_eV": 5.1, "gap_type": "indirect", "valence_top_at": "near k = (0, 0, 0.45)", "conduction_bottom_at": "Γ", "least_direct_gap_eV": 5.15, "least_direct_gap_at": "Γ", "band_gap_with_spin_orbit_eV": 5.08, "least_direct_gap_with_spin_orbit_eV": 5.13}, "ground_state": {"method": "r²SCAN", "program": "dft", "energy_above_hull_meV_per_atom": 29, "band_gap_eV": 3.78, "band_gap_with_spin_orbit_eV": 3.76, "magnetic_order": "none"}, "notes_on_the_results": {"notes": ["At their nearest, the two edges' k-points lie 0.20 Å⁻¹ apart."], "on_the_method": {"known_error": "In our tests on ten ionic halides to which it gave 4 to 6 eV, HSE06 was 1.1 to 2.6 eV narrower than the measured band gap."}}, "run_times": {"this_property": ["HSE06 single point with band energies, 2 runs (10 atoms): 10 s (3×3×3 k-mesh, bands at 1 k-point) and 11 s (50 k-points, bands at 3 k-points) on 16 vCPUs (Intel Xeon).", "HSE06+SOC single point with band energies (10 atoms, 3×3×3 k-mesh, bands at 1 k-point): 32 s on 16 vCPUs (Intel Xeon).", "Together these used 14 vCPU-minutes."]}}